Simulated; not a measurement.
{"formula": "Zn2SnSiN4", "space_group": "I-4", "property": "orbital make-up of the electronic states", "method": {"name": "r²SCAN, with Löwdin's projections of the states", "program": "our DFT code", "known_error": "In our tests on 61 crystals, our DFT code and VASP agreed within 0.05 eV on a centre and 1 point on a share nine times in ten, but another choice of orbitals often changes a share by 10 to 60% of itself, and typically moves a centre by 0.1 eV, or by 0.3 for an early metal's d and 0.7 for a metal's p."}, "notes": ["Our DFT code projects the states on free atoms' orbitals, made orthogonal by Löwdin's method, and our own script averages over energy, so counts and shares are approximate.", "A shell's centre is the mean energy of the middle 80% of its filled states, over all its element's atoms, and its marks are the means around their 10% and 90% points. Its count includes its share of the bonds, so a formally empty shell has one too.", "What a shell has below the lowest energy that is counted, as in the 2s bands of N, O and F, is left out, so its count can be short.", "In our tests against measurement (in arXiv:1505.05245 and arXiv:2007.11150), r²SCAN put the d states of Zn and Cd 1.6 to 3.2 eV too high.", "Energies are from the valence-band top, and states are counted down to −12 eV, or −17 for Zn 3d and Sn 5s. A shell may have gaps between its marks, so its centre is a mean and needn't be a level. Weight in a distant band can pull a mark far out, and the centre too.", "The shares of the highest filled and the lowest empty state are means over any states that are degenerate with them. Those within 0.3 eV can differ, since a flatter band nearby can outweigh that state.", "These states are calculated without spin–orbit coupling, which would split Sn 5p.", "The remaining notes are on the crystal's structure and ground state.", "The gap in r²SCAN is typically 20 to 30% too narrow, by our tests."], "caution": "Some of these results are doubtful; see the notes after them.", "structure": {"cell": {"a": 4.589, "c": 8.936}, "sites": [["Zn", "2a", 0, 0, 0], ["Zn", "2c", 0, 0.5, 0.25], ["Sn", "2b", 0, 0, 0.5], ["Si", "2d", 0, 0.5, 0.75], ["N", "8g", 0.2197, 0.2762, 0.8626]], "relaxed_in": "r²SCAN", "starting_structure": "a calculated one from the Open Quantum Materials Database"}, "values": {"filled_shells": {"Zn 3d": {"electrons_per_atom": 10.0, "centre_eV": -5.2, "lower_mark_eV": -6.0, "upper_mark_eV": -3.3}, "Sn 5s": {"electrons_per_atom": 1.0, "centre_eV": -8.54, "lower_mark_eV": -15.8, "upper_mark_eV": -4.0}, "Sn 5p": {"electrons_per_atom": 1.3, "centre_eV": -3.94, "lower_mark_eV": -6.5, "upper_mark_eV": -1.5}, "Si 3p": {"electrons_per_atom": 1.1, "centre_eV": -4.47, "lower_mark_eV": -6.7, "upper_mark_eV": -2.1}, "N 2p": {"electrons_per_atom": 4.6, "centre_eV": -2.97, "lower_mark_eV": -6.5, "upper_mark_eV": -0.5}}, "shares_within_0.3_eV_of_the_valence_band_top_percent": {"N 2p": 83, "Zn 3d": 10, "Sn 5p": 1, "Si 3p": 1, "the rest": 5}, "shares_within_0.3_eV_of_the_conduction_band_bottom_percent": {"Sn 5s": 16, "N 2p": 14, "Sn 5p": 1, "the rest": 70}, "shares_of_the_highest_filled_state_percent": {"N 2p": 84, "Zn 3d": 10, "Sn 5p": 1, "the rest": 4}, "shares_of_the_lowest_empty_state_percent": {"Sn 5s": 16, "N 2p": 7, "the rest": 76}}, "ground_state": {"method": "r²SCAN", "program": "our DFT code", "energy_above_hull_meV_per_atom": 26, "magnetic_order": "none"}, "notes_on_the_results": {"notes": ["The rest of the states lies in shells that aren't named, such as most elements' outer s, or in no orbital, as between the atoms. At the conduction-band bottom it is so large that the named shells are a poor description. Most metals' empty p shells aren't projected on, so their neighbours' counts and shares take in part of that weight."]}, "run_times": {"this_property": ["Our DFT code, r²SCAN single point with density of states (8 atoms, 6×6×6 k-mesh, 14×14×14 k-mesh for the density of states): 9 s on 16 vCPUs (AMD EPYC)."]}}